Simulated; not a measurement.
{"formula": "LaPdZn3", "space_group": "Cmcm", "property": "Bader charges", "method": {"name": "r²SCAN, with Bader's analysis of the density", "program": "our DFT code", "known_error": "In our tests on over 100 crystals, our DFT code's and VASP's mean charges of an element differed by 0.01 e in the median, and by about 0.3 e at most, in perchlorates, where our DFT code's match a calculation with all the electrons."}, "notes": ["Sites are numbered by element in the order of the structure's list, and are given only where an element's atoms differ by 0.05 e or more.", "A Bader charge is not an oxidation state: in a salt it's usually smaller, and in an alloy it also counts how the atoms share the space.", "Our own script averages the atoms' charges, and gives any maximum of the density on a bond between two like atoms of a non-metal or metalloid to those atoms.", "Electrons between the atoms, as in an electride, count as an atom's unless the density has a maximum there."], "caution": "The crystal's structure or ground state is in some doubt; see the notes after the results.", "values": {"mean_charges_e": {"La": 1.53, "Pd": -1.03, "Zn": -0.17}, "charges_of_unlike_sites_e": {"Zn1": -0.29, "Zn2": -0.1}, "mean_basin_volumes_Å3": {"La": 22.8, "Pd": 23.1, "Zn": 17.1}}, "structure": {"cell": {"a": 5.707, "b": 10.048, "c": 6.784}, "sites": [["La", "4c", 0, 0.2385, 0.25], ["Pd", "4c", 0, 0.6384, 0.25], ["Zn", "4c", 0, 0.8882, 0.25], ["Zn", "8e", 0.2697, 0, 0]], "relaxed_in": "r²SCAN", "starting_structure": "a calculated one from the Alexandria database"}, "ground_state": {"method": "r²SCAN", "program": "our DFT code", "energy_above_hull_meV_per_atom": 26, "magnetic_order": "none"}, "notes_on_the_results": {"notes": ["The remaining notes are on the crystal's structure and ground state.", "The crystal's relaxation moved far from the starting structure."]}, "run_times": {"this_property": ["Our DFT code, r²SCAN single point with Bader charges (10 atoms, 480 k-points): 36 s on 4 vCPUs (AMD EPYC)."]}}